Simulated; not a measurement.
{"conductor": "Ir (fcc)", "grain_boundary": "asymmetric 35.4° boundary (1 -4 1)/(-11 -4 5) (Σ27)", "guest": "C", "series": ["One C atom in each repeat of the asymmetric 35.4° boundary (1 -4 1)/(-11 -4 5) (Σ27) of Ir (fcc)"], "method_of_the_energies": "Plane-wave PAW DFT in our DFT code, at 0 K, without vibrations or spin–orbit coupling. The periodic cell has 200 atoms, and two boundaries about 15 Å apart, which an inversion makes alike. r²SCAN relaxed its atoms (to 0.015 eV/Å, on a coarser mesh, and without the program's test for saddles) and its third vector. The energies are single points on a mesh of 22 k-points in the whole zone, in a single layer along the normal, with a Gaussian smearing of 0.15 eV extrapolated to none, and with the search for lower electronic states on. Those in PBEsol and RPBE are on r²SCAN's structures, scaled evenly to each method's own bulk volume. The plane waves fade out smoothly around 570 eV in r²SCAN, 510 eV in PBEsol and 510 eV in RPBE. The segregation energy is the cost of moving the guest to the boundary from the perfect crystal, so a negative one favours the boundary. In the perfect crystal the guest has the lowest of 3 forms that r²SCAN relaxed, in holes that a learned potential proposed or in an atom's place. That cell is fixed, and has 144 sites and 70 k-points. Any of the host's atoms that are gained or lost count at the bulk's energy. The clean boundary has the same cutoffs and k-points.", "method_of_the_resistance": "Landauer transmission at zero bias between two semi-infinite perfect crystals, from plane-wave PAW DFT in our DFT code, in r²SCAN, PBEsol, LAK (the meta-GGA of Lebeda, Aschebrock and Kümmel) and PBEsol+SOC (with spin–orbit coupling), all on one structure. The junction's potential comes from a slab of 298 atoms, with about 15 Å or more of each crystal, k-points that span 38 Å or more, a Gaussian smearing of 0.1 eV and no search for lower electronic states. Each crystal's potential comes from a bulk run of its own. The plane waves fade out smoothly around 570 eV in r²SCAN, 510 eV in PBEsol, 570 eV in LAK and 510 eV in PBEsol+SOC. The conductance per area, G, is averaged over the electrons' energies at 300 K, with the atoms at rest, and is summed over 50 inequivalent k-points in r²SCAN, on a fixed mesh of 12×8. With G₁ and G₂ the perfect crystals' ballistic conductances, the specific resistance is 1/G − (1/G₁ + 1/G₂)/2, a formula that takes the arriving electrons' directions to be randomised. 1 fΩ m² is 10⁻¹⁵ Ω m². The junction is one boundary of the periodic cell, cut midway to the next on each side, and not relaxed again. The program's second, refined self-consistent run was left out.", "structure_found_by": "The clean boundary is the lowest that r²SCAN relaxed after a search on learned potentials. The learned potential PET-MAD relaxed one C atom in each of 173 of the boundary's holes, which gave 148 unlike sites that lie within 4 Å of its plane and beside a disturbed atom. This series takes that potential's three lowest, and others spread evenly over its ranks. This one was number 134 from the lowest, and r²SCAN relaxed it, with no annealing. The guests repeat with the cell.", "tests": "For three lone O and C atoms at such boundaries in Ru and Cu, finer meshes at the boundary changed the segregation energy by at most 0.025 eV (2.5%). A finer sum over k-points, with 15 Å of each crystal in place of 11, changed the added resistance by at most 3% of itself. Thicker grains weren't tested with a guest. Without one, grains about 1.7 times as thick changed the resistance by 7% in MoSi2, by 4% in Cu and by under 2% in seven other conductors. On 15 ordered grain boundaries in 11 conductors, 25 Å of each crystal in the slab changed the resistance by at most 0.5%. As a second code, SIESTA with TBtrans repeated 21 of our smaller general boundaries and faults in PBEsol, on the same structures and by the same formula. Of those, 9 had guests, and all were drawn at random. Our DFT code's whole resistance differed from SIESTA's by a median 0.9%, and by at most 19%.", "lab_check": "We found no usable measurement of what a known amount of an impurity adds to a boundary's resistance. On elemental metals' clean boundaries this method missed its lab check, as in earlier studies, since real polycrystals resisted up to several times as much. These energies haven't been compared with measurements.", "geometry": {"chosen": "At random, from the boundaries with unlike planes on the two sides that fit a small periodic cell, are turned by over 15° and lie over 10° from a symmetric one, leaving out those near Σ3 to Σ11. It stands for a general boundary, but isn't a draw from a real film's.", "lower grain": {"plane": "(1 -4 1)", "along_x": "[1 0 -1]"}, "upper grain": {"plane": "(-11 -4 5)", "along_x": "[1 -4 -1]"}, "disorientation_deg": 35.4, "that_smallest_equivalent_rotation's_axis_from_the_boundary's_normal_deg": 18, "sigma": 27, "largest_strain_of_either_grain_in_the_plane_percent": 0.0, "r²SCAN_lattice_constants_A": [3.845, 3.845, 3.845]}, "guests_per_nm2": 1.06, "segregation_energy_eV": {"r²SCAN": 0.21, "PBEsol": 0.24, "RPBE": 0.23}, "resistance": {"r²SCAN": {"specific_resistance_fOhm_m2": 0.63, "conductance_per_fOhm_m2": 0.8918, "perfect_crystal's_ballistic_conductance_per_fOhm_m2": {"lower grain": 2.06, "upper grain": 2.02}, "percent_of_channels_reflected": {"lower grain": 56.6, "upper grain": 55.7}, "percent_that_must_reflect_for_want_of_a_channel_at_the_same_wavevector_of_this_cell": {"lower grain": 5.0, "upper grain": 3.0}, "change_in_the_resistance_on_every_other_k_point_percent": 1.5}, "PBEsol": {"specific_resistance_fOhm_m2": 0.62, "conductance_per_fOhm_m2": 0.9032, "perfect_crystal's_ballistic_conductance_per_fOhm_m2": {"lower grain": 2.07, "upper grain": 2.03}, "percent_of_channels_reflected": {"lower grain": 56.3, "upper grain": 55.6}, "percent_that_must_reflect_for_want_of_a_channel_at_the_same_wavevector_of_this_cell": {"lower grain": 5.0, "upper grain": 3.0}, "change_in_the_resistance_on_every_other_k_point_percent": 1.1}, "LAK": {"specific_resistance_fOhm_m2": 0.656, "conductance_per_fOhm_m2": 0.8655, "perfect_crystal's_ballistic_conductance_per_fOhm_m2": {"lower grain": 2.02, "upper grain": 1.98}, "percent_of_channels_reflected": {"lower grain": 57.2, "upper grain": 56.4}, "percent_that_must_reflect_for_want_of_a_channel_at_the_same_wavevector_of_this_cell": {"lower grain": 5.0, "upper grain": 3.0}, "change_in_the_resistance_on_every_other_k_point_percent": 1.7}, "PBEsol+SOC": {"specific_resistance_fOhm_m2": 0.667, "conductance_per_fOhm_m2": 0.8439, "perfect_crystal's_ballistic_conductance_per_fOhm_m2": {"lower grain": 1.94, "upper grain": 1.93}, "percent_of_channels_reflected": {"lower grain": 56.5, "upper grain": 56.2}, "percent_that_must_reflect_for_want_of_a_channel_at_the_same_wavevector_of_this_cell": {"lower grain": 4.0, "upper grain": 3.0}, "change_in_the_resistance_on_every_other_k_point_percent": -0.1}}, "its_range_across_methods_as_percent_of_their_mean": 7.4, "resistivity_that_one_such_boundary_across_a_line_every_10_nm_would_add_uOhm_cm": {"r²SCAN": 6.3, "PBEsol": 6.2, "LAK": 6.56, "PBEsol+SOC": 6.67}, "the_clean_boundary": {"r²SCAN_energy_J_m2": 1.98, "specific_resistance_fOhm_m2": {"r²SCAN": 0.622, "PBEsol": 0.611, "LAK": 0.649, "PBEsol+SOC": 0.649}}, "added_resistance": {"fOhm_m2": {"r²SCAN": 0.008, "PBEsol": 0.009, "LAK": 0.007, "PBEsol+SOC": 0.019}, "as_percent_of_the_clean": {"r²SCAN": 1.3, "PBEsol": 1.5, "LAK": 1.1, "PBEsol+SOC": 2.9}, "agreement": "It's within our margin of 1.5% in some of the methods.", "fOhm_m2_on_every_other_k_point": {"r²SCAN": 0.008, "PBEsol": 0.009, "LAK": 0.007, "PBEsol+SOC": 0.017}}, "the_boundary": {"about": "In r²SCAN, against the perfect crystal with as many atoms. An atom is disturbed if its dozen or so nearest neighbours lie, as a root mean square, over 0.27 Å from their places on either side. Those counts, the distances and the holes are of the host's atoms alone. A guest's neighbours reach to 1.25 times its shortest bond to another element, allowing for the atoms' sizes.", "guests": [{"height_over_the_boundary's_plane_A": 2.3, "neighbours_A": [["Ir", 1.99], ["Ir", 2.0], ["Ir", 2.02], ["Ir", 2.04], ["Ir", 2.09], ["Ir", 2.09]], "Voronoi_volume_A3": 8.5, "Bader_charge_e": -0.66}], "the_guest_in_the_bulk": {"sort": "an added atom", "neighbours_A": [["Ir", 2.03], ["Ir", 2.03], ["Ir", 2.03], ["Ir", 2.03], ["Ir", 2.03], ["Ir", 2.03]], "Voronoi_volume_A3": 8.4, "Bader_charge_e": -0.67}, "farthest_that_a_host_atom_moved_A": 0.32, "with_the_guests": {"repeat's_area_A2": 94.1, "excess_volume_A3_per_A2": 0.45, "disturbed_atoms_per_nm2": 39.3, "thickness_of_their_layer_A": 6.7, "change_in_pairs_within_3.28_A_per_nm2": {"Ir–Ir": -25.5}, "shortest_distances_A": {"Ir–Ir": {"here": 2.45, "in_the_bulk": 2.72}}, "roomiest_hole's_distance_to_its_atoms_A": {"here": 2.19, "in_the_bulk": 1.92}}, "clean": {"repeat's_area_A2": 94.1, "excess_volume_A3_per_A2": 0.39, "disturbed_atoms_per_nm2": 39.3, "thickness_of_their_layer_A": 6.6, "change_in_pairs_within_3.28_A_per_nm2": {"Ir–Ir": -24.4}, "shortest_distances_A": {"Ir–Ir": {"here": 2.48, "in_the_bulk": 2.72}}, "roomiest_hole's_distance_to_its_atoms_A": {"here": 2.18, "in_the_bulk": 1.92}}}, "structure": {"repeat_in_the_plane_A": [[8.1564, 0.0, 0.0], [2.7188, 11.5349, 0.0]], "lower_crystal": {"fills_the_heights_below_A": 0.0, "vectors_A": [[-2.7188, 0.0, 0.0], [0.0, -11.5349, 0.0], [1.3594, -4.4858, 0.4531]], "atoms_A": [["Ir", 0.68, 2.243, -0.227]]}, "atoms_between_A": [["Ir", 10.22, 9.294, 0.253], ["Ir", 7.482, 9.307, 0.262], ["Ir", 4.757, 9.303, 0.269], ["Ir", 6.122, 4.787, 0.619], ["Ir", 8.824, 4.808, 0.661], ["Ir", 3.402, 4.804, 0.668], ["Ir", 2.019, 0.312, 1.113], ["Ir", 4.752, 0.329, 1.129], ["Ir", 7.479, 0.323, 1.153], ["Ir", 8.835, 7.389, 1.592], ["Ir", 6.118, 7.366, 1.623], ["Ir", 3.411, 7.395, 1.642], ["Ir", 4.764, 2.87, 1.981], ["Ir", 7.46, 2.869, 1.994], ["Ir", 2.027, 2.862, 2.013], ["Ir", 8.871, 9.918, 2.496], ["Ir", 6.1, 9.928, 2.518], ["Ir", 3.43, 9.956, 2.556], ["Ir", 2.006, 5.428, 2.896], ["Ir", 4.792, 5.442, 2.909], ["Ir", 7.476, 5.456, 2.916], ["Ir", 3.347, 0.95, 3.388], ["Ir", 6.119, 0.961, 3.401], ["Ir", 0.689, 0.96, 3.462], ["Ir", 2.032, 8.006, 3.892], ["Ir", 7.485, 8.023, 3.895], ["Ir", 4.775, 8.04, 3.968], ["Ir", 3.424, 3.517, 4.188], ["Ir", 8.759, 3.508, 4.233], ["Ir", 6.113, 3.508, 4.273], ["Ir", 7.484, 10.584, 4.632], ["Ir", 10.218, 10.597, 4.759], ["Ir", 4.73, 10.656, 4.967], ["Ir", 3.397, 6.068, 5.019], ["Ir", 8.825, 6.095, 5.169], ["Ir", 6.162, 6.11, 5.259], ["Ir", 4.712, 1.662, 5.533], ["Ir", 7.472, 1.634, 5.668], ["Ir", 6.144, 8.627, 6.238], ["Ir", 1.995, 3.99, 6.257], ["Ir", 3.242, 8.549, 6.259], ["Ir", 7.456, 4.178, 6.507], ["Ir", 4.788, 4.16, 6.507], ["Ir", 8.793, 9.754, 6.706], ["Ir", 1.777, 1.348, 6.823], ["Ir", 6.667, 11.204, 6.942], ["Ir", 8.995, 7.389, 7.409], ["Ir", 3.115, 6.108, 7.451], ["Ir", 4.464, 10.311, 7.777], ["Ir", 7.662, 0.253, 7.86], ["Ir", 6.709, 6.346, 7.949], ["Ir", 5.415, 1.762, 8.045], ["Ir", 3.158, 3.089, 8.303], ["Ir", 8.92, 4.834, 8.476], ["Ir", 4.677, 7.853, 8.572], ["Ir", 2.24, 9.264, 8.779], ["Ir", 8.14, 10.74, 9.01], ["C", 2.77, 4.945, 9.064], ["Ir", 3.139, 0.684, 9.185], ["Ir", 0.843, 2.138, 9.253], ["Ir", 6.794, 3.669, 9.339], ["Ir", 4.689, 5.24, 9.489], ["Ir", 2.168, 6.805, 9.801], ["Ir", 8.052, 8.171, 9.843], ["Ir", 5.875, 9.685, 10.06], ["Ir", 3.588, 11.159, 10.163], ["Ir", 6.772, 1.142, 10.296], ["Ir", 4.555, 2.613, 10.514], ["Ir", 2.199, 4.054, 10.764], ["Ir", 8.094, 5.651, 10.843], ["Ir", 5.866, 7.132, 10.915], ["Ir", 3.598, 8.61, 11.078], ["Ir", 9.479, 10.102, 11.237], ["Ir", 4.511, 0.069, 11.411], ["Ir", 2.216, 1.532, 11.573], ["Ir", 8.098, 3.035, 11.668], ["Ir", 5.861, 4.566, 11.817], ["Ir", 3.596, 6.059, 11.994], ["Ir", 9.462, 7.559, 12.179], ["Ir", 7.212, 9.047, 12.298], ["Ir", 4.949, 10.531, 12.454], ["Ir", 8.113, 0.472, 12.601], ["Ir", 5.881, 1.987, 12.762], ["Ir", 3.609, 3.469, 12.908], ["Ir", 1.312, 4.978, 13.063], ["Ir", 7.21, 6.485, 13.23], ["Ir", 4.956, 7.965, 13.342], ["Ir", 2.689, 9.462, 13.507], ["Ir", 8.582, 10.961, 13.667], ["Ir", 3.585, 0.92, 13.816], ["Ir", 1.301, 2.413, 13.964], ["Ir", 7.215, 3.915, 14.134], ["Ir", 4.954, 5.397, 14.252], ["Ir", 2.675, 6.905, 14.395], ["Ir", 8.571, 8.406, 14.585], ["Ir", 6.308, 9.89, 14.724], ["Ir", 4.038, 11.382, 14.861], ["Ir", 7.214, 1.355, 15.04], ["Ir", 4.952, 2.834, 15.167], ["Ir", 2.68, 4.333, 15.312]], "upper_crystal": {"fills_the_heights_above_A": 15.399, "vectors_A": [[8.1564, 0.0, 0.0], [2.7188, 11.5349, 0.0], [-2.2657, 1.4953, 0.151]], "atoms_A": [["Ir", 2.684, 4.335, 15.324]]}}, "run_times": ["relaxations of the guest in the boundary's holes, on the learned potential PET-MAD (200 atoms): 904 s on 32 vCPUs (AMD EPYC).", "r²SCAN relaxation of the boundary with its guest, in our DFT code (200 atoms): 21 s on one H100.", "r²SCAN relaxation of the clean boundary, in our DFT code (198 atoms): 70 s on 32 vCPUs (AMD EPYC).", "relaxations of the guest in the perfect crystal's holes, on the learned potential PET-MAD (145 atoms): 71 s on 32 vCPUs (AMD EPYC).", "r²SCAN relaxation of the guest in the perfect crystal, in our DFT code, 3 runs (144 to 145 atoms): 13 to 32 s each on one H200.", "r²SCAN single point of the perfect supercell, in our DFT code, 2 runs (144 atoms): 12 to 70 s each on one H200.", "r²SCAN single point of the guest in the perfect crystal, in our DFT code (145 atoms): 108 s on one H200.", "PBEsol relaxation of the bulk, in our DFT code (1 atoms): 6 s on 16 vCPUs (AMD EPYC).", "PBEsol single point of the guest in the perfect crystal, in our DFT code (145 atoms): 63 s on one H200.", "PBEsol single point of the perfect supercell, in our DFT code (144 atoms): 47 s on one H200.", "RPBE relaxation of the bulk, in our DFT code (1 atoms): 9 s on 16 vCPUs (AMD EPYC).", "RPBE single point of the guest in the perfect crystal, in our DFT code (145 atoms): 61 s on one H200.", "RPBE single point of the perfect supercell, in our DFT code (144 atoms): 40 s on one H200.", "r²SCAN single point of the bicrystal with its guests, in our DFT code (200 atoms): 83 s on one H100.", "r²SCAN single points of the grains' perfect crystals, in our DFT code (1 atoms): 15 s on one H200.", "PBEsol single point of the bicrystal with its guests, in our DFT code (200 atoms): 912 s on 32 vCPUs (Intel Xeon).", "PBEsol single points of the grains' perfect crystals, in our DFT code (1 atoms): 12 s on one H100.", "RPBE single point of the bicrystal with its guests, in our DFT code (200 atoms): 558 s on 32 vCPUs (AMD EPYC).", "RPBE single points of the grains' perfect crystals, in our DFT code (1 atoms): 11 s on one H100.", "r²SCAN single point of the bicrystal, in our DFT code (198 atoms): 78 s on one H200.", "PBEsol single point of the bicrystal, in our DFT code (198 atoms): 35 s on one H100.", "RPBE single point of the bicrystal, in our DFT code (198 atoms): 37 s on one H100.", "r²SCAN transmission in our DFT code, 2 runs (297 to 298 atoms): 262 to 282 s each on one H100.", "PBEsol transmission in our DFT code, 2 runs (297 to 298 atoms): 238 s each on one H100.", "LAK transmission in our DFT code, 2 runs (297 to 298 atoms): 265 to 287 s each on one H100.", "transmission in our DFT code, with no result as it ran out of memory, 2 runs: 143 to 172 s each on one H100.", "PBEsol+SOC transmission in our DFT code, in which at least one calculation stopped for want of memory, 2 runs: 5 to 10 s each on 32 vCPUs (AMD EPYC, Intel Xeon).", "PBEsol+SOC transmission in our DFT code, 2 runs (297 to 298 atoms): 2,487 to 2,562 s each on one H100.", "r²SCAN relaxation of the boundary with its guests taken out again, in our DFT code (198 atoms): 184 s on 32 vCPUs (AMD EPYC)."]}